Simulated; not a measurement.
{"series": "The resistance of grain boundaries in Co (hcp): twins by 180° about the boundary's normal", "what_changes": "the plane. A member keeps its usual name, which may be another description of the same boundary.", "about": "These values are gathered from the members' own records, and the series may have further members that aren't given here. A pair of members is compared in the methods that have both. The methods disagree on it if two put it in opposite orders, each by more than any stated margin, and it's otherwise too close to tell if one is within that margin. Signs are counted likewise. A percentage is null where the mean size is within the margin. Agreement between methods doesn't show that they're right.", "quantities": [{"quantity": "the specific resistance at 300 K, in fΩ m²", "methods_and_checks": ["The resistance leaves out the perfect crystals' ballistic one. In a magnet each spin's resistance is found alone, and the two are combined in parallel. This method missed its lab check. As a share of what measured polycrystals show for each boundary crossed, which is itself uncertain by up to twofold, the median resistance of clean coincidence boundaries was about 90% in Al, 20% in Cu and 20% in Ni. Against less certain measurements it was about 50% in Au and 80% in Mo. Aluminium's coherent twin resisted 9 times as much as in its one measurement, in each of two programs. Earlier studies by this method missed too, as real boundaries in bulk metals resisted more than the calculated ones."], "members": [{"member": "(10-11)[1-210] symmetric tilt boundary"}, {"member": "(10-12)[1-210] symmetric tilt boundary"}, {"member": "(10-13)[1-210] symmetric tilt boundary"}, {"member": "(10-14)[1-210] symmetric tilt boundary"}, {"member": "(11-21)[1-100] symmetric tilt boundary"}, {"member": "(11-22)[1-100] symmetric tilt boundary"}, {"member": "(11-23)[1-100] symmetric tilt boundary"}, {"member": "(11-24)[1-100] symmetric tilt boundary"}, {"member": "(20-21)[1-210] symmetric tilt boundary"}, {"member": "(20-23)[1-210] symmetric tilt boundary"}, {"member": "(21-31) twin boundary"}, {"member": "(21-32) twin boundary"}, {"member": "(21-33) twin boundary"}, {"member": "(21-34) twin boundary"}, {"member": "(22-41)[1-100] symmetric tilt boundary"}, {"member": "(22-43)[1-100] symmetric tilt boundary"}, {"member": "(30-31)[1-210] symmetric tilt boundary"}, {"member": "(30-32)[1-210] symmetric tilt boundary"}, {"member": "(30-34)[1-210] symmetric tilt boundary"}, {"member": "(31-41) twin boundary"}, {"member": "(31-42) twin boundary"}, {"member": "(31-44) twin boundary"}, {"member": "(32-51) twin boundary"}, {"member": "(32-52) twin boundary"}, {"member": "(32-53) twin boundary"}, {"member": "(32-54) twin boundary"}, {"member": "(40-41)[1-210] symmetric tilt boundary"}, {"member": "(40-43)[1-210] symmetric tilt boundary"}, {"member": "(41-51) twin boundary"}, {"member": "(41-52) twin boundary"}, {"member": "(41-53) twin boundary"}, {"member": "(41-54) twin boundary"}, {"member": "Σ13 (31-40)[0001] symmetric tilt boundary"}, {"member": "Σ19 (32-50)[0001] symmetric tilt boundary"}, {"member": "Σ7 (21-30)[0001] symmetric tilt boundary"}, {"member": "Σ7 (41-50)[0001] symmetric tilt boundary"}]}]}